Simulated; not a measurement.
{"step": "SiClN(CH3)2* → N(CH3)2* + SiCl*", "face": "ScSi(010)", "about": "Part of a network of reactions for the thermal atomic layer deposition of ScSi on itself. The slab was cut from the crystal at rev-vdW-DF2's lattice (a = 3.975, b = 9.870, c = 3.658 Å), and is 7.6 Å thick, with its lowest 50% of atoms held and Sc and Si outermost. In rev-vdW-DF2 it had the lowest surface energy of 26 endings of 9 low-index faces that aren't polar, each in its smallest cell, at chemical potentials midway between those of the film's equilibria with its two neighbouring solids. In rev-vdW-DF2's tests of this slab with Cl, CO and an adatom, a finer k-mesh than the energies' moved an energy of adsorption by up to 0.01 eV (0.6%), a wider cell (where the site was the same) by 0.007 eV (0.3%), and more held layers by 0.02 eV (1.1%), where the percentages are of those energies' mean size. Its low work function can bring the program's warning of density in the vacuum, but 7.5 Å more vacuum moved the energies of HN(CH₃)₂, CH₃ and Br by at most 0.001 eV (0.1% of their binding).", "method": "Plane-wave PAW DFT in our DFT code. rev-vdW-DF2 made the structures and vibrations, from starts that learned potentials proposed, and r²SCAN+rVV10, optB88-vdW and RPBE are single points on those structures. optB88-vdW is close kin to rev-vdW-DF2, so their agreement shows little, and RPBE has no dispersion, so it binds large fragments too weakly. A star marks what is adsorbed. Each fragment is alone in its cell on a clean face, where a film that grows is crowded and rough. Energies are electronic, with no zero-point energy unless they say so. The slab is Sc32Si32, with its lowest 32 atoms held, in a cell of 1.16 nm² by 25 Å, with a dipole correction. Its k-mesh is 2×2 shifted for structures and 3×3 for energies, which are extrapolated from a Gaussian smearing of 0.2 eV. Each energy had a search for lower electronic states. rev-vdW-DF2's also tested for a magnet, and the other methods have spin only where it found one. Wavenumbers are with the slab held still, so by the reduced mass the stretch of a bond to one of its atoms is too low, by up to about half where that atom is much the lighter. Reactants and products are each at their lowest found, and apart, from runs that aren't among those timed here. Atoms count as bonded within 1.22 times the sum of their covalent radii plus 0.1 Å, and hollows of different stacking aren't told apart.", "search": "The learned potential PET-MAD began 18 scans and 40 guesses with the bonds half made, and refined the lowest, which it also tried at 24 other places. Another learned potential climbed from 32 copies of the lowest tops. DFT tried 2 of the lowest paths, and a lower one may exist. Moves between sites and conformers are taken to be faster than the step. One calculator jumped between all these structures, which is the likely cause of any warning on its trajectory's energy.", "known_errors": ["Against 15 barriers of small molecules on Ru, Rh, Ir and NiAl, derived from measurements (three are those of functionals that match molecular beams, one of them RPBE), the mean absolute error was 0.41 eV (46% of the mean size) in rev-vdW-DF2, 0.50 (55%) in r²SCAN+rVV10, 0.35 (39%) in optB88-vdW and 0.16 (18%) in RPBE. On average rev-vdW-DF2 put the 7 from the gas 0.56 eV (77%) too low, the 5 splittings on the surface 0.29 eV (31%) too low and the 3 recombinations 0.28 eV (22%) too high. In rev-vdW-DF2, 29 differences between them of over 0.2 eV (0.87 on average) were 58% off, and 86% had the right sign. So rev-vdW-DF2 missed our pass mark (0.2 eV and 25%, with differences under 50% off and 85% right in sign). RPBE met it. Trends between faces are barely tested. No measured case had a halogen, a precursor or a large ligand, or was on Mo or a silicide.", "A random 162 steps were searched again on PET-MAD alone, about three times as hard and from another seed. In rev-vdW-DF2 its top was over 0.1 eV lower (about 14% of a typical barrier) in 24, and that much higher in 11. Only 10 of the lower ones were converged saddles that lead to the products, and those were at most 0.5 eV lower.", "As a test of the program alone, VASP made r²SCAN+rVV10 single points on the same structures for 1099 steps of smaller fragments without spin. Its barriers differed from our DFT code's by a mean 0.004 eV (0.6% of their mean size), and by at most 0.03."], "outcome": "The top is a saddle that was converged on DFT's forces, with a negative curvature along its mode. DFT relaxations from its two sides gave the structures before and after it. Those could stop at 0.05 eV/Å, so either may be a shelf and no true minimum.", "top_above_the_reactants_eV": {"rev-vdW-DF2": 0.63, "r²SCAN+rVV10": 0.7, "optB88-vdW": 0.6, "RPBE": 0.54, "range": "0.16 eV, 26% of their mean size (0.10 eV without RPBE)"}, "reaction_energy_eV": {"rev-vdW-DF2": -0.83, "r²SCAN+rVV10": -0.8, "optB88-vdW": -0.91, "RPBE": -0.89, "range": "0.11 eV, 13% of their mean size (0.11 eV without RPBE)", "signs": "agree"}, "rates": {"about": "By transition-state theory, at kT/h over the highest in free energy of the top and the two sides, with no tunnelling, diffusion or count of equivalent paths. Where two fragments meet, a constant is per site, and is to be multiplied by both coverages. The adsorbate's atoms vibrate harmonically on a rigid slab, with imaginary modes and those under 50 cm⁻¹ raised to that, which understates the entropy of what is loosely bound.", "°C": [200, 300, 400], "forward": {"rev-vdW-DF2_zero_point_change_to_the_top_eV": -0.04, "rev-vdW-DF2_prefactor_over_the_top_at_300_°C_per_s": "7.2e+12", "log10_rate_constant_per_s": {"rev-vdW-DF2": [6.6, 7.7, 8.5], "r²SCAN+rVV10": [5.8, 7.1, 8.0], "optB88-vdW": [6.9, 8.0, 8.7], "RPBE": [7.5, 8.5, 9.2], "range": [1.7, 1.4, 1.2], "range_without_RPBE": [1.1, 0.9, 0.7]}}, "backward": {"rev-vdW-DF2_zero_point_change_to_the_top_eV": -0.01, "rev-vdW-DF2_prefactor_over_the_top_at_300_°C_per_s": "2.6e+12", "log10_rate_constant_per_s": {"rev-vdW-DF2": [-3.1, -0.3, 1.6], "r²SCAN+rVV10": [-3.5, -0.7, 1.2], "optB88-vdW": [-3.6, -0.8, 1.2], "RPBE": [-2.7, -0.1, 1.8], "range": [0.9, 0.7, 0.6], "range_without_RPBE": [0.5, 0.5, 0.4]}}}, "in_rev-vdW-DF2": {"apart": {"SiClN(CH3)2*": "C to 1 Sc; N to 1 Sc; Si to 3 Sc and 1 Si", "N(CH3)2*": "N to 2 Sc", "SiCl*": "Si to 2 Sc and 1 Si; Cl to 2 Sc"}, "along_the_path": {"before": {"eV_against_the_top_on_the_structures_mesh": -0.62, "parting_N5–Si10_Å": 1.91, "bonded": "C to 1 Sc; N to 1 Sc; Si to 3 Sc and 1 Si"}, "top": {"eV_against_the_top_on_the_structures_mesh": 0.0, "parting_N5–Si10_Å": 2.87, "bonded": "C to 1 Sc; N to 1 Sc; Si to 2 Sc and 1 Si"}, "after": {"eV_against_the_top_on_the_structures_mesh": -1.5, "parting_N5–Si10_Å": 4.55, "bonded": "N to 2 Sc; Si to 2 Sc and 1 Si; Cl to 2 Sc"}}, "at_the_top": {"bonds_to_the_slab_Å": {"C1–Sc(s)": [2.73], "N5–Sc(s)": [2.06], "Si10–Si(s)": [2.43], "Si10–Sc(s)": [2.72, 2.76]}, "own_bonds_Å": {"C1–N5": 1.46, "N5–C6": 1.44, "Si10–Cl11": 2.2}, "bader_charge_e": -1.35, "bader_charges_e": {"C1": 0.3, "N5": -1.14, "C6": 0.36, "Si10": -0.03, "Cl11": -0.74}, "work_function_eV": {"clean": 2.93, "with_it": 3.83}, "d_band_centre_of_the_bonded_atoms_when_clean_eV": 1.38, "largest_move_of_a_slab_atom_Å": 0.3, "wavenumbers_cm-1": "103i 33 71 86 131 147 156 163 175 193 245 264 302 406 474 897 1043 1044 1092 1140 1210 1369 1379 1390 1410 1438 1467 2790 2810 2849 2873 2926 2936", "structure_Å": "C1 0.00 0.00 2.98; H2 0.92 -0.41 3.44; H3 -0.65 0.42 3.77; H4 0.31 0.87 2.35; N5 -0.68 -1.00 2.16; C6 -0.95 -2.20 2.90; H7 -1.35 -3.00 2.23; H8 -1.68 -2.05 3.72; H9 -0.02 -2.63 3.34; Si10 -3.25 0.18 1.69; Cl11 -3.30 0.02 3.88; Sc(s) -0.26 -0.29 0.27; Si(s) -2.80 -0.30 -0.65; Sc(s) -5.46 -0.29 0.10; Sc(s) -3.05 2.37 0.08"}}, "notes": ["Past the top further bonds part, to give N(CH3)2* + Cl* + Si*, so the path doesn't end at the equation's products, and any backward rate follows only from detailed balance."], "run_times": ["a search for a fragment's poses with the learned potential PET-MAD (75 atoms): 1,271 s on 16 vCPUs (Intel Xeon).", "a search for a step's saddles with the learned potential PET-MAD (75 atoms): 1,906 s on 16 vCPUs (Intel Xeon).", "rev-vdW-DF2 search for a saddle and its ends in our DFT code, with the learned potential PET-MAD choosing the steps (75 atoms): 1,203 s on 16 vCPUs (AMD EPYC).", "rev-vdW-DF2 relaxation of a slab in our DFT code (64 atoms): 66 s on 16 vCPUs (Intel Xeon).", "rev-vdW-DF2 single point on a slab in our DFT code, with a search for lower electronic states, 3 runs (64 to 75 atoms): 26 to 242 s each on 16 vCPUs (AMD EPYC, Intel Xeon).", "r²SCAN+rVV10 single point on a slab in our DFT code, with a search for lower electronic states, 2 runs (64 to 75 atoms): 99 to 233 s each on 16 vCPUs (AMD EPYC, Intel Xeon).", "optB88-vdW single point on a slab in our DFT code, with a search for lower electronic states, 2 runs (64 to 75 atoms): 34 to 92 s each on 16 vCPUs (AMD EPYC, Intel Xeon).", "RPBE single point on a slab in our DFT code, with a search for lower electronic states, 2 runs (64 to 75 atoms): 42 to 48 s each on 16 vCPUs (AMD EPYC, Intel Xeon).", "searches for saddles and their ends with a learned potential, and not DFT (75 atoms): 30 s on one shared H100.", "rev-vdW-DF2 force constants of an adsorbate by finite differences in our DFT code, 2 runs (75 atoms): 568 to 802 s each on 16 vCPUs (Intel Xeon)."]}